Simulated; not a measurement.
{"formula": "Pb2NbO2(SeO3)2Cl", "space_group": "P2_1", "property": "the band gap in LAK, TASK, mTASK or HLE17, semilocal stand-ins for a hybrid", "method": {"name": "a meta-GGA made for gaps, starting from the crystal as relaxed in r²SCAN", "program": "VASP 6.6.1", "settings": {"functional": "TASK"}, "run_in": "TASK", "in_general": "Each meta-GGA is self-consistent on the ground state's structure and magnetic order, without spin–orbit coupling. Against measured gaps, our mean signed errors for s–p semiconductors and for insulators over 4.5 eV were: TASK +0.1 and −0.5 eV, mTASK +0.4 and +0.5, LAK −0.2 and −2.4, HLE17 −0.3 and −1.7, and r²SCAN −0.6 and −2.5. All were low for oxides with empty d shells, and TASK averaged −0.7 in oxides and fluorides. VASP gives the levels, and our own scripts find the band edges. Any check in GPAW calls Libxc through a wrapper of our own for LAK and HLE17, and makes some of its PAW files afresh.", "caveats": ["With Tl, Pb or Bi, TASK's gaps lay 0.9 eV over the measured ones on average in our 15 tests, partly for want of spin–orbit coupling."]}, "notes": ["With Tl, Pb or Bi, TASK's gaps lay 0.9 eV over the measured ones on average in our 15 tests, partly for want of spin–orbit coupling."], "structure": {"cell": {"a": 8.656, "b": 5.429, "c": 10.803, "beta": 112.31}, "sites": [["Pb", "2a", 0.1837, 0, 0.202], ["Pb", "2a", 0.3122, 0.4523, 0.5213], ["Nb", "2a", 0.342, 0.4465, 0.9302], ["Se", "2a", 0.1142, 0.9479, 0.7932], ["Se", "2a", 0.483, 0.4443, 0.2715], ["Cl", "2a", 0.1421, 0.9306, 0.4523], ["O", "2a", 0.0918, 0.3998, 0.2654], ["O", "2a", 0.1262, 0.2184, 0.8807], ["O", "2a", 0.1759, 0.7344, 0.923], ["O", "2a", 0.3185, 0.3815, 0.1267], ["O", "2a", 0.3289, 0.505, 0.7648], ["O", "2a", 0.421, 0.6967, 0.3339], ["O", "2a", 0.4383, 0.2198, 0.3672], ["O", "2a", 0.4695, 0.1415, 0.9637]], "relaxed_in": "r²SCAN", "starting_structure": "a measured one from the Crystallography Open Database"}, "values": {"band_gap_in_TASK_in_eV": 3.27, "excess_of_the_least_direct_gap_over_the_band_gap_in_TASK_in_eV": 0.06}, "notes_on_the_results": {"notes": ["Band gap in TASK, by VASP, on the structure that r²SCAN gave: 3.27 eV, indirect, from a point near k = (0, 0.32, 0.5) to Γ. The least direct gap is 3.33 eV, at the zone-boundary point k = (0, 0, 0.5). Here k is in the reciprocal axes of the conventional cell.", "Band gap in r²SCAN itself, by our DFT code in the ground state: 2.77 eV, indirect, from a point near k = (0, 0.38, 0.5) to Γ."]}, "run_times": {"this_calculation": ["VASP, TASK ground state and band-edge search (28 atoms, 24 k-points): 25 min on 16 vCPUs (AMD EPYC)."]}}